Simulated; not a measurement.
{"formula": "BaPb(SO4)2", "space_group": "Pmc2_1", "property": "refractive index and optical absorption", "method": {"name": "r²SCAN with spin–orbit coupling, by independent particles, with the shift that would give HSE06's gap without the coupling, and without excitons, local fields or phonons", "program": "dft", "known_error": "In our tests it missed 15 measured gaps of compounds of Tl, Pb or Bi by 0.4 eV on average, mostly too low, and eight refractive indices were 4% too high."}, "notes": ["Each transition is smeared by 0.1 eV, which limits how well an onset is placed.", "The remaining notes are on the crystal's structure and ground state.", "The gap in r²SCAN is typically 20 to 30% too narrow, by our tests.", "With spin–orbit coupling a gap in r²SCAN is usually too narrow, so it needn't be nearer the real one than the gap without."], "values": {"refractive_index_at_long_wavelengths": 1.79, "electronic_permittivity": 3.21, "refractive_index_at_589_nm": 1.82, "refractive_index_at_589_nm_by_polarisation": {"along a": 1.81, "along b": 1.82, "along c": 1.83}, "birefringence_at_long_wavelengths": 0.02, "birefringence_at_589_nm": 0.021, "abbe_number": 47, "onset_of_direct_absorption_at_1_per_μm_eV": 5.46, "onset_above_band_gap_eV": 0.13, "onset_of_direct_absorption_at_10_per_μm_eV": 5.64, "direct_absorption_at_589_nm_per_μm": 0, "efficiency_of_an_ideal_solar_cell_0.5_μm_thick_by_direct_absorption_percent": 0.0}, "structure": {"cell": {"a": 5.452, "b": 7.008, "c": 8.679}, "sites": [["Ba", "2a", 0, 0.0851, 0], ["Pb", "2b", 0.5, 0.4048, 0.358], ["S", "2a", 0, 0.4327, 0.6076], ["S", "2b", 0.5, 0.0607, 0.7426], ["O", "2a", 0, 0.3182, 0.4638], ["O", "2a", 0, 0.3118, 0.7445], ["O", "2b", 0.5, 0.1391, 0.5854], ["O", "2b", 0.5, 0.2108, 0.8623], ["O", "4c", 0.2226, 0.4422, 0.1057], ["O", "4c", 0.2814, 0.0645, 0.264]], "relaxed_in": "r²SCAN", "starting_structure": "a calculated one from the Materials Project"}, "ground_state": {"method": "r²SCAN", "program": "dft", "energy_above_hull_meV_per_atom": 5, "magnetic_order": "none"}, "notes_on_the_results": {"notes": ["Every transition is moved up by 0.99 eV, which without the coupling would make the least direct gap 6.17 eV, as in HSE06. The coupling narrows r²SCAN's least direct gap by 0.75 eV, to 4.43 eV, which the shift makes 5.42 eV. It narrows r²SCAN's band gap by 0.75 eV, and the same change turns the 6.08 eV in HSE06 into 5.33 eV.", "The polarisations' onsets lie close together: their spread, from where one reaches 1 per μm to where all do, is 0.01 eV.", "Up to 12 eV, the mean ε₂, smoothed by 0.1 eV, has peaks of 1.9 at 5.9 eV, 2.5 at 7.4 eV, 3.3 at 9.5 eV and 2.8 at 10.6 eV.", "Without the coupling, by the same functional and shift, absorption would reach 1 per μm at 6.30 eV, which is 0.22 eV above its band gap of 6.08 eV; the spread between polarisations would be 0.20 eV; the index at 589 nm would be 1.80; the Abbe number would be 53.9; a film's efficiency would be 0.0%."]}, "run_times": {"this_property": ["r²SCAN single point (24 atoms, 36 k-points): 21 s on 4 vCPUs (Intel Xeon).", "r²SCAN single point (24 atoms, 120 k-points): 23 s on 16 vCPUs (Intel Xeon).", "HSE06 single point with band energies (24 atoms, 24 k-points, bands at 5 k-points): 30 s on 16 vCPUs (Intel Xeon).", "r²SCAN+SOC single point with band energies (24 atoms, 36 k-points, with a search for the band edges over many further k-points): 22 s on 16 vCPUs (Intel Xeon).", "r²SCAN+SOC single point with independent-particle optics (24 atoms, 64 k-points, 1,728-point k-mesh for the optics, 332 bands): 50 min on 16 vCPUs (Intel Xeon).", "r²SCAN single point with independent-particle optics (24 atoms, 64 k-points, 1,728-point k-mesh for the optics, 166 bands): 93 s on 16 vCPUs (AMD EPYC).", "r²SCAN single point with independent-particle optics (24 atoms, 48 k-points, 24-point k-mesh for the optics, 166 bands, k·p interpolation between the k-points): 97 s on 4 vCPUs (Intel Xeon).", "Together these used 14 vCPU-hours."]}}